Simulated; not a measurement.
{"formula": "Dy4Ni10Ga21", "space_group": "C2/m", "property": "electric field gradients and quadrupole couplings", "method": {"name": "r²SCAN", "program": "our DFT code", "known_error": "In our tests on 74 crystals, 83 quadrupole couplings of various elements lay typically 10% from the measured ones, and within 25% four times in five, though small ones can be far off."}, "notes": ["The gradients are for atoms at rest. Vzz is the tensor's principal value of largest size. A coupling is the size of eQVzz/h, for the isotope's tabulated quadrupole moment Q (Stone, IAEA, INDC(NDS)-0833, 2021). A site's number counts its element's sites in the structure's order.", "In our tests on five metals of lanthanides with 4f in the core, each relaxed in both codes, our DFT code's and VASP's gradients at atoms other than the lanthanide and Pt differed by up to a quarter, and small ones and their asymmetries by more.", "Any hyperfine field from the 4f moments of Dy is left out.", "The remaining notes are on the crystal's structure and ground state.", "Dy is calculated as trivalent, with its 4f electrons held in the core, so their moment and levels are left out. Its PAW file is pslibrary's, regenerated with an added f projector that was set by agreement with VASP."], "caution": "Some of these results are doubtful; see the notes after them.", "values": {"sites": {"Dy1": {"Vzz_1e21_V_per_m2": null}, "Dy2": {"Vzz_1e21_V_per_m2": null}, "Ni1": {"Vzz_1e21_V_per_m2": -1.83, "asymmetry": 0.18, "isotope": "61Ni", "quadrupole_coupling_size_MHz": 7.15, "highest_NQR_line_MHz": 3.59}, "Ni2": {"Vzz_1e21_V_per_m2": -1.06, "asymmetry": 0.68, "isotope": "61Ni", "quadrupole_coupling_size_MHz": 4.15, "highest_NQR_line_MHz": 2.23}, "Ni3": {"Vzz_1e21_V_per_m2": 1.04, "asymmetry": 1.0, "isotope": "61Ni", "quadrupole_coupling_size_MHz": 4.08, "highest_NQR_line_MHz": 2.35}, "Ni4": {"Vzz_1e21_V_per_m2": -0.8, "asymmetry": 0.41, "isotope": "61Ni", "quadrupole_coupling_size_MHz": 3.14, "highest_NQR_line_MHz": 1.61}, "Ni5": {"Vzz_1e21_V_per_m2": -1.85, "asymmetry": 0.39, "isotope": "61Ni", "quadrupole_coupling_size_MHz": 7.23, "highest_NQR_line_MHz": 3.71}, "Ga1": {"Vzz_1e21_V_per_m2": 8.82, "asymmetry": 0.45, "Vzz_axis": "at 87° to its shortest bond (to Ni)", "isotope": "69Ga", "quadrupole_coupling_size_MHz": 36.5, "highest_NQR_line_MHz": 18.8}, "Ga2": {"Vzz_1e21_V_per_m2": -4.42, "asymmetry": 0.93, "Vzz_axis": "towards a neighbouring Ga", "isotope": "69Ga", "quadrupole_coupling_size_MHz": 18.3, "highest_NQR_line_MHz": 10.4}, "Ga3": {"Vzz_1e21_V_per_m2": -5.94, "asymmetry": 0.69, "Vzz_axis": "towards a neighbouring Ni", "isotope": "69Ga", "quadrupole_coupling_size_MHz": 24.6, "highest_NQR_line_MHz": 13.2}, "Ga4": {"Vzz_1e21_V_per_m2": 4.5, "asymmetry": 0.67, "Vzz_axis": "at 55° to its shortest bond (to Ni)", "isotope": "69Ga", "quadrupole_coupling_size_MHz": 18.6, "highest_NQR_line_MHz": 9.98}, "Ga5": {"Vzz_1e21_V_per_m2": 3.83, "asymmetry": 0.86, "Vzz_axis": "at 80° to its shortest bond (to Ni)", "isotope": "69Ga", "quadrupole_coupling_size_MHz": 15.8, "highest_NQR_line_MHz": 8.84}, "Ga6": {"Vzz_1e21_V_per_m2": 5.93, "asymmetry": 0.41, "Vzz_axis": "along a", "isotope": "69Ga", "quadrupole_coupling_size_MHz": 24.5, "highest_NQR_line_MHz": 12.6}, "Ga7": {"Vzz_1e21_V_per_m2": 7.01, "asymmetry": 0.28, "Vzz_axis": "at 89° to its shortest bond (to Ni)", "isotope": "69Ga", "quadrupole_coupling_size_MHz": 29.0, "highest_NQR_line_MHz": 14.7}, "Ga8": {"Vzz_1e21_V_per_m2": 2.76, "asymmetry": 0.42, "Vzz_axis": "along a", "isotope": "69Ga", "quadrupole_coupling_size_MHz": 11.4, "highest_NQR_line_MHz": 5.86}, "Ga9": {"Vzz_1e21_V_per_m2": -11.4, "asymmetry": 0.93, "Vzz_axis": "towards a neighbouring Ni", "isotope": "69Ga", "quadrupole_coupling_size_MHz": 47.1, "highest_NQR_line_MHz": 26.7}, "Ga10": {"Vzz_1e21_V_per_m2": 3.7, "asymmetry": 0.39, "Vzz_axis": "towards a neighbouring Ni", "isotope": "69Ga", "quadrupole_coupling_size_MHz": 15.3, "highest_NQR_line_MHz": 7.83}, "Ga11": {"Vzz_1e21_V_per_m2": -1.09, "asymmetry": 0.64, "Vzz_axis": "at 82° to its shortest bond (to Ni)", "isotope": "69Ga", "quadrupole_coupling_size_MHz": 4.52, "highest_NQR_line_MHz": 2.41}}}, "structure": {"cell": {"a": 20.736, "b": 4.049, "c": 15.282, "beta": 124.86}, "sites": [["Dy", "4i", 0.2709, 0, 0.6772], ["Dy", "4i", 0.3805, 0, 0.1674], ["Ni", "4i", 0.0015, 0, 0.6848], ["Ni", "4i", 0.153, 0, 0.3894], ["Ni", "4i", 0.2508, 0, 0.8854], ["Ni", "4i", 0.3683, 0, 0.3964], ["Ni", "4i", 0.4761, 0, 0.8941], ["Ga", "2a", 0, 0, 0], ["Ga", "4i", 0.04, 0, 0.8687], ["Ga", "4i", 0.1017, 0, 0.4984], ["Ga", "4i", 0.1131, 0, 0.204], ["Ga", "4i", 0.1261, 0, 0.694], ["Ga", "4i", 0.2032, 0, 0.0033], ["Ga", "4i", 0.2528, 0, 0.2062], ["Ga", "4i", 0.2994, 0, 0.4971], ["Ga", "4i", 0.3831, 0, 0.9472], ["Ga", "4i", 0.4348, 0, 0.7044], ["Ga", "4i", 0.4946, 0, 0.41]], "relaxed_in": "r²SCAN", "starting_structure": "a calculated one from the Materials Project"}, "ground_state": {"method": "r²SCAN", "program": "our DFT code", "energy_above_hull_meV_per_atom": 9, "magnetic_order_without_4f_moments": "none"}, "notes_on_the_results": {"notes": ["In 10²¹ V/m², Vzz comes out as +9.26 (asymmetry 0.60) at Dy1 and +12.3 (asymmetry 0.32) at Dy2. That isn't given as a value, since the 4f electrons are frozen as a round shell, which leaves out their own gradient.", "At Ga11, a coarser mesh of k-points changes the gradient by 10%.", "By Löwdin's projections, Ga1's p orbital along the axis of Vzz holds 0.64 electrons, and the two across it 0.83 each on average; Ga7's p orbital along the axis of Vzz holds 0.67 electrons, and the two across it 0.81 each on average; Ga9's p orbital along the axis of Vzz holds 0.83 electrons, and the two across it 0.60 each on average. These counts move charge from anions to cations, so they compare only between sites with like neighbours, and to about 0.03 electron. In our tests such counts followed large changes of a gradient, but not always those of about 10%.", "The gradient at Ni1, Ni2, Ni3, Ni4 and Ni5 is less sure than the known error says. In our repeats of gradients over 0.3 × 10²¹ V/m² that passed our other checks, our DFT code's and VASP's sizes differed by over a quarter at 17 of 48 sites of Ni and 12 of 44 of Ir, against 4% of all others.", "At Ni1, Ni2, Ni3, Ni4 and Ni5, a coarser mesh of k-points may change the gradient by up to a quarter, or by 0.04 × 10²¹ V/m² where it is small.", "Where the asymmetry is near 1, Vzz's sign and axis say little."]}, "run_times": {"this_property": ["Our DFT code, r²SCAN single point with electric field gradients, 2 runs (35 atoms): 44 s (120 k-points) and 2.6 min (225 k-points) on 16 vCPUs.", "Our DFT code, r²SCAN single point (35 atoms, 192 k-points): 4.6 min on 16 vCPUs (Intel Xeon).", "Together these used 2.1 vCPU-hours."]}}